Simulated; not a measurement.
{"material": "amorphous SiO₂/largely crystalline HfO₂ with an oxide layer of 75% Ge and 25% Gd", "family": "dipole layers between amorphous silica and largely crystalline hafnia", "design": {"dopant": "Gd", "codopant": "Ge", "share": 75}, "added_cations_1e14_per_cm2": {"Gd": 1.81, "Ge": 5.44}, "method": "Learned potentials made this structure. NEP89 quenched the two films, and PET-MAD relaxed them, and then, with every mass set to 25 u, melted the middle of the stack at 5000 K, held it at 3200 K for 4.5 ps, cooled it to 1400 K in 9 ps and then to 100 K, and relaxed it. r²SCAN in VASP at 420 eV (PAW, Γ point, dipole correction) then relaxed it for up to 12 steps, towards 0.12 eV/Å. Atoms tagged 0 stayed where the potentials put them, and those tagged 2 moved as one body. A threshold shift is the vacuum step of a blank, which is the same stack with a layer of HfO₂, less this stack's. The learned potential is poor for open 4f shells, so it melted Y in place of Gd, and only the DFT relaxation tells the two apart. There Gd is trivalent, with its 4f electrons held in the core, so their levels are left out of the gap. Our DFT code has no PAW file of Eu, Gd or Yb with 4f in the core, so VASP calculated these cells. The undoped ones are our DFT code's.", "check_against_measurements": "This method missed its check: for six elements, differences between mean shifts were 0.32 V off, where 0.25 was allowed and predicting no change gives 0.44. That supports a large change's direction, and not its size. The other quantities are unchecked. Measured with Gd alone, in other stacks: about −0.35 V from a cap of unknown dose, though +0.11 V without the gate's silicon overlayer (Caraveo-Frescas et al., Applied Physics Letters, 2012). No measured shift was compared for Ge.", "limits": "There is no silicon channel, gate metal or fixed charge, and the layer was put at the interface by hand. The potentials have no explicit long-range electrostatics. PET-MAD's energies favour large dipoles more than r²SCAN's do, so it probably exaggerates differences between layers. The slab's free faces can set its gap. The melt's height is fixed by an assumed volume for each oxide, which the added thickness mostly repeats.", "note": "This is one small glass. Its step scatters from glass to glass by 0.6 to 1.2 V, depending on the layer, so only the mean of many is a prediction. A state's shares are of its weight inside VASP's PAW spheres, and another division would give other shares.", "zero_of_the_shifts": "The blank only adds HfO₂ to HfO₂, which should shift nothing, yet its vacuum step lies 0.26 ± 0.05 V from that of the stack with no layer, for an unknown cause. So the zero of these shifts is unsure by about that much, and those from the blank were mostly more negative than the measured ones. This layer's mean shift is negative from the blank and positive from the stack with no layer, so the calculation doesn't show which way it moves a threshold.", "threshold_shift_of_all_cells_V": {"mean": -0.176, "standard_error": 0.08, "cells": 125, "mean_from_the_stack_with_no_layer": 0.092}, "r2SCAN": {"vacuum_step_hafnia_less_silica_eV": -1.207, "slab_gap_eV": 3.967, "highest_filled_state_shares": {"O": 0.93, "Si": 0.0, "Hf": 0.06, "Gd": 0.01, "Ge": 0.0}, "lowest_empty_state_shares": {"O": 0.43, "Si": 0.03, "Hf": 0.14, "Gd": 0.12, "Ge": 0.27}, "threshold_shift_V": -0.293, "largest_force_left_eV_per_angstrom": 0.12, "dopants": {"Gd": {"effective_coordination_number": 5.17, "oxygen_bond_angstrom": 2.262, "share_of_its_oxygens_on_Si": 0.2, "share_of_its_oxygens_on_Hf": 0.8}, "Ge": {"effective_coordination_number": 3.98, "oxygen_bond_angstrom": 1.751, "share_of_its_oxygens_on_Si": 0.45, "share_of_its_oxygens_on_Hf": 0.35}}, "Si_O_Si_bridges": 42, "oxygens_on_one_Si": 12, "O_O_bonds": 0}, "structure_from_the_learned_potentials": {"cell_angstrom": [10.5, 10.5, 29.0], "elements": "O Si O O O O Si O O O Si O O O Si O O Si O Si O Si O O O Si O Si Si O Si Si O O O O Si O O O O O Si O O O O O Si Si Si Si O O O O O O O O Si O O Si Si Si O O Si O Si O O Hf O Hf Hf Hf Hf O Hf O Hf Hf O O Hf O Hf O Hf O Hf O O Hf O O O Hf O Hf O O O O O O O O O O Hf O O O O O O O O O O O Hf Hf Hf O Hf O O Hf O O O O Hf O Hf O Hf O O O O O O Gd O O O Ge O O Ge O O O O O Ge Ge O Ge O Ge Gd", "tags": "01010000100110100100010101110100001000111101111011010101101111101001001111221122122112121211222211111221222112212122211112221221111212111222212111111111111111111111111", "positions_angstrom": [[2.121, 7.28, 5.138], [6.173, 8.564, 9.856], [10.264, 1.556, 7.873], [3.142, 3.798, 15.211], [2.691, 8.242, 7.627], [8.355, 8.876, 6.692], [4.831, 10.38, 6.021], [0.05, 10.174, 5.912], [5.564, 1.709, 11.284], [6.27, 8.581, 8.26], [0.687, 0.964, 6.649], [1.07, 0.513, 11.656], [1.302, 2.506, 9.904], [10.127, 7.461, 5.509], [0.773, 9.92, 12.86], [0.096, 8.623, 7.925], [5.405, 4.219, 6.288], [6.126, 5.701, 9.932], [1.073, 3.748, 7.478], [0.381, 2.865, 8.632], [3.674, 9.359, 5.443], [8.453, 3.48, 10.284], [3.021, 3.514, 5.614], [6.92, 7.129, 10.168], [0.8, 4.905, 5.154], [5.567, 7.0, 14.346], [1.059, 5.532, 16.228], [4.531, 2.139, 12.447], [0.868, 6.426, 5.721], [4.915, 5.757, 11.038], [1.425, 3.586, 5.902], [3.498, 0.993, 8.244], [4.831, 1.484, 5.547], [4.603, 10.494, 7.614], [6.784, 9.967, 10.41], [6.742, 6.724, 6.53], [9.913, 8.779, 6.462], [4.023, 2.496, 7.846], [3.143, 0.697, 9.79], [4.825, 7.508, 13.04], [7.831, 0.858, 12.361], [7.214, 4.53, 10.144], [6.857, 8.356, 6.774], [2.671, 7.01, 11.871], [0.457, 8.534, 12.047], [9.596, 3.72, 9.171], [0.214, 5.941, 11.702], [1.055, 6.288, 7.34], [4.243, 7.147, 11.565], [8.527, 6.529, 14.798], [1.317, 7.613, 8.23], [1.136, 7.224, 11.386], [0.813, 2.128, 5.499], [9.938, 10.392, 13.796], [2.126, 0.716, 7.392], [3.037, 2.212, 11.875], [4.825, 3.601, 13.104], [6.137, 9.443, 5.778], [7.838, 1.981, 10.063], [1.315, 7.34, 9.789], [2.101, 1.437, 10.821], [9.174, 3.579, 11.748], [5.119, 5.54, 14.88], [5.452, 5.758, 6.901], [6.987, 0.97, 11.003], [3.242, 7.932, 6.11], [4.287, 6.706, 6.294], [4.683, 8.342, 10.531], [4.372, 2.923, 6.303], [5.309, 5.519, 8.508], [4.644, 3.997, 14.671], [9.702, 7.616, 14.834], [2.917, 9.657, 18.07], [7.804, 5.566, 18.163], [2.645, 3.391, 21.841], [4.396, 4.805, 22.327], [4.38, 5.726, 18.62], [9.649, 3.534, 19.731], [4.395, 10.052, 22.34], [6.15, 5.917, 22.047], [6.23, 8.313, 19.85], [9.644, 3.387, 21.845], [0.895, 4.802, 22.327], [2.749, 8.418, 19.698], [1.026, 4.536, 20.193], [2.645, 0.665, 22.044], [9.884, 8.211, 19.731], [4.394, 8.678, 23.812], [9.83, 8.832, 16.392], [7.891, 3.429, 23.8], [4.384, 0.613, 18.524], [2.78, 1.747, 18.177], [9.646, 2.136, 23.429], [2.645, 8.639, 21.857], [4.392, 3.433, 23.798], [0.896, 10.05, 22.34], [0.903, 4.026, 13.641], [7.982, 7.279, 19.496], [8.893, 2.501, 14.611], [1.146, 5.873, 18.261], [8.107, 6.077, 16.294], [7.897, 4.803, 22.33], [0.895, 6.237, 23.858], [6.016, 9.549, 18.162], [4.396, 0.994, 23.857], [6.142, 3.392, 21.843], [6.143, 8.64, 21.857], [9.512, 9.693, 18.442], [7.762, 4.53, 20.171], [0.896, 0.992, 23.859], [0.898, 3.431, 23.798], [6.029, 7.001, 17.882], [2.646, 7.384, 23.436], [4.398, 4.53, 20.228], [7.901, 6.236, 23.861], [9.645, 0.66, 22.049], [6.148, 0.665, 22.047], [0.617, 2.198, 19.499], [9.736, 5.359, 18.768], [4.432, 9.795, 20.189], [1.005, 9.713, 20.133], [9.647, 5.915, 22.043], [9.644, 8.636, 21.856], [4.395, 6.238, 23.856], [6.188, 3.094, 19.716], [7.894, 10.05, 22.342], [6.146, 2.14, 23.428], [10.465, 7.553, 17.728], [2.583, 3.113, 19.698], [7.662, 9.823, 20.225], [0.95, 9.914, 16.274], [2.646, 2.141, 23.426], [6.017, 4.492, 18.215], [2.644, 5.917, 22.042], [4.506, 7.21, 20.024], [2.768, 4.507, 18.234], [7.858, 0.498, 18.549], [7.896, 0.991, 23.862], [9.647, 7.383, 23.436], [0.896, 8.678, 23.812], [6.147, 7.386, 23.438], [4.557, 0.364, 16.282], [7.891, 8.677, 23.814], [7.12, 0.499, 14.973], [1.101, 7.177, 19.953], [4.428, 2.041, 20.015], [9.22, 1.041, 17.046], [0.96, 0.498, 18.214], [7.81, 8.967, 16.424], [6.175, 1.612, 18.2], [0.642, 2.801, 16.241], [10.068, 4.704, 12.742], [5.616, 2.975, 15.506], [5.07, 8.106, 15.531], [1.424, 4.119, 15.326], [2.048, 9.699, 13.795], [4.643, 1.042, 13.654], [8.634, 3.575, 17.567], [8.881, 5.271, 13.868], [2.888, 7.056, 18.057], [6.272, 8.398, 16.815], [8.504, 0.924, 13.928], [7.143, 7.17, 14.178], [5.546, 1.254, 15.152], [8.117, 2.015, 19.79], [9.378, 2.619, 16.313], [2.939, 9.428, 15.688]]}, "structure_after_r2SCAN": {"cell_angstrom": [10.5, 10.5, 29.0], "elements": "O Si O O O O Si O O O Si O O O Si O O Si O Si O Si O O O Si O Si Si O Si Si O O O O Si O O O O O Si O O O O O Si Si Si Si O O O O O O O O Si O O Si Si Si O O Si O Si O O Hf O Hf Hf Hf Hf O Hf O Hf Hf O O Hf O Hf O Hf O Hf O O Hf O O O Hf O Hf O O O O O O O O O O Hf O O O O O O O O O O O Hf Hf Hf O Hf O O Hf O O O O Hf O Hf O Hf O O O O O O Gd O O O Ge O O Ge O O O O O Ge Ge O Ge O Ge Gd", "tags": "01010000100110100100010101110100001000111101111011010101101111101001001111221122122112121211222211111221222112212122211112221221111212111222212111111111111111111111111", "positions_angstrom": [[2.121, 7.28, 5.138], [6.29, 8.495, 9.852], [10.264, 1.556, 7.873], [3.435, 3.588, 15.014], [2.691, 8.242, 7.627], [8.355, 8.876, 6.692], [4.831, 10.38, 6.021], [0.05, 10.174, 5.912], [5.645, 1.455, 11.226], [6.27, 8.581, 8.26], [0.687, 0.964, 6.649], [1.086, 0.496, 11.595], [1.338, 2.523, 9.904], [10.127, 7.461, 5.509], [0.932, 9.861, 12.78], [0.096, 8.623, 7.925], [5.405, 4.219, 6.288], [6.17, 5.633, 9.914], [1.073, 3.748, 7.478], [0.381, 2.865, 8.632], [3.674, 9.359, 5.443], [8.486, 3.413, 10.276], [3.021, 3.514, 5.614], [7.013, 7.038, 10.092], [0.8, 4.905, 5.154], [5.856, 6.878, 14.281], [1.473, 5.331, 16.159], [4.669, 1.953, 12.407], [0.868, 6.426, 5.721], [5.012, 5.723, 11.068], [1.425, 3.586, 5.902], [3.498, 0.993, 8.244], [4.831, 1.484, 5.547], [4.603, 10.494, 7.614], [7.007, 9.83, 10.416], [6.742, 6.724, 6.53], [9.913, 8.779, 6.462], [4.023, 2.496, 7.846], [3.158, 0.679, 9.778], [4.984, 7.465, 13.077], [7.95, 0.792, 12.37], [7.219, 4.428, 10.137], [6.857, 8.356, 6.774], [2.791, 6.988, 11.874], [0.572, 8.469, 12.011], [9.597, 3.716, 9.146], [0.358, 5.853, 11.669], [1.055, 6.288, 7.34], [4.364, 7.12, 11.601], [8.818, 6.378, 14.724], [1.317, 7.613, 8.23], [1.252, 7.159, 11.37], [0.813, 2.128, 5.499], [10.137, 10.256, 13.765], [2.126, 0.716, 7.392], [3.147, 2.089, 11.9], [5.119, 3.413, 12.974], [6.137, 9.443, 5.778], [7.924, 1.896, 10.058], [1.388, 7.311, 9.777], [2.142, 1.433, 10.815], [9.267, 3.503, 11.705], [5.372, 5.407, 14.736], [5.452, 5.758, 6.901], [7.131, 0.84, 10.994], [3.242, 7.932, 6.11], [4.287, 6.706, 6.294], [4.824, 8.313, 10.58], [4.372, 2.923, 6.303], [5.309, 5.519, 8.508], [4.94, 3.858, 14.528], [10.053, 7.4, 14.708], [3.369, 9.425, 17.997], [8.273, 5.333, 18.104], [3.142, 3.119, 21.746], [4.892, 4.533, 22.232], [4.848, 5.494, 18.567], [10.124, 3.288, 19.662], [4.892, 9.781, 22.245], [6.646, 5.645, 21.951], [6.692, 8.081, 19.763], [10.14, 3.116, 21.75], [1.392, 4.531, 22.232], [3.219, 8.171, 19.608], [1.514, 4.299, 20.116], [3.141, 0.393, 21.949], [10.357, 7.982, 19.646], [4.89, 8.407, 23.717], [10.25, 8.532, 16.329], [8.388, 3.158, 23.704], [4.832, 0.377, 18.457], [3.244, 1.528, 18.115], [10.142, 1.865, 23.334], [3.141, 8.367, 21.762], [4.888, 3.161, 23.702], [1.393, 9.779, 22.245], [1.137, 3.898, 13.516], [8.46, 7.04, 19.413], [9.167, 2.355, 14.56], [1.618, 5.629, 18.203], [8.455, 5.984, 16.249], [8.394, 4.531, 22.235], [1.391, 5.965, 23.762], [6.484, 9.338, 18.079], [4.892, 0.722, 23.762], [6.639, 3.121, 21.748], [6.639, 8.369, 21.762], [9.941, 9.431, 18.325], [8.252, 4.277, 20.092], [1.392, 0.721, 23.763], [1.394, 3.16, 23.702], [6.473, 6.791, 17.834], [3.142, 7.112, 23.341], [4.875, 4.278, 20.149], [8.397, 5.965, 23.765], [10.142, 0.388, 21.954], [6.644, 0.394, 21.951], [1.096, 1.985, 19.411], [10.218, 5.08, 18.667], [4.919, 9.538, 20.106], [1.465, 9.46, 20.042], [10.143, 5.643, 21.947], [10.14, 8.365, 21.76], [4.892, 5.966, 23.761], [6.664, 2.848, 19.632], [8.39, 9.779, 22.247], [6.642, 1.869, 23.332], [10.919, 7.294, 17.67], [3.068, 2.884, 19.613], [8.14, 9.574, 20.136], [1.357, 9.608, 16.145], [3.143, 1.87, 23.331], [6.493, 4.279, 18.178], [3.14, 5.646, 21.946], [4.982, 6.969, 19.959], [3.247, 4.275, 18.158], [8.308, 0.257, 18.462], [8.392, 0.72, 23.767], [10.143, 7.112, 23.341], [1.392, 8.407, 23.717], [6.644, 7.114, 23.343], [4.893, 0.246, 16.252], [8.387, 8.405, 23.718], [7.378, 0.353, 14.975], [1.559, 6.937, 19.875], [4.905, 1.802, 19.933], [9.641, 0.841, 16.978], [1.408, 0.256, 18.111], [8.243, 8.787, 16.292], [6.633, 1.377, 18.135], [1.0, 2.595, 16.09], [10.256, 4.568, 12.678], [5.931, 2.891, 15.402], [5.463, 7.94, 15.522], [1.732, 3.941, 15.187], [2.292, 9.693, 13.595], [4.834, 0.902, 13.666], [9.011, 3.395, 17.47], [9.107, 5.056, 13.87], [3.348, 6.804, 18.027], [6.734, 8.174, 16.75], [8.723, 0.79, 13.897], [7.432, 7.004, 14.068], [5.835, 1.163, 15.119], [8.605, 1.778, 19.677], [9.74, 2.422, 16.235], [3.348, 9.33, 15.417]]}, "run_times": ["melt and quench of 2 cells with the learned potential PET-MAD, 64 runs (167 atoms): 2,115 to 6,260 s each on 4 vCPUs (AMD EPYC, Intel Xeon).", "r²SCAN relaxation in VASP, 127 runs (167 atoms): 898 to 16,058 s each on 16 vCPUs (AMD EPYC, Intel Xeon).", "HSE06 single point in VASP, 4 runs (167 atoms): 1,691 to 2,529 s each on 16 vCPUs (AMD EPYC).", "r²SCAN relaxation in VASP, with no result as it passed its time limit: 24,004 s on 16 vCPUs (AMD EPYC)."]}